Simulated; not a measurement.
{"formula": "BiTiS2", "space_group": "P3m1", "property": "relaxed structure and formation energy", "method": {"name": "r²SCAN+rVV10", "program": "our DFT code", "known_error": "On layered crystals in our tests, it missed measured formation enthalpies by 0.08 eV per atom and volumes by 1.9% on average. Its competing phases and elements may have used any of our builds. Put on one zero, their energies agreed within 0.13 meV per atom in nine of ten, but about one magnetic run in fifty ended in another state."}, "notes": ["A learned potential took the relaxation's first steps, and DFT finished it. No distortion of lower symmetry was looked for, except any that an order of spins or orbitals brings, so the crystal may be unstable against one.", "The values with spin–orbit coupling rest on a further run, with no atom moved. All the others leave it out. In our tests on six compounds, our DFT code and VASP differed by 0.01 eV per atom on average in the coupling's effect on the formation energy.", "The hull is built from a list of measured and predicted phases of these elements, in the same method. Most of those were relaxed by a learned potential and then loosely by DFT, which in a few left the potential's cell as it was.", "In our tests the cohesive energies of 22 transition metals missed by 0.4 eV per atom on average, and a compound carries its elements' errors in proportion.", "Without spin–orbit coupling, which lowers free atoms of Tl, Pb, Bi and Po, the cohesive energy is too high.", "The states at the Fermi level are averaged over about 0.1 eV.", "A label such as S1 counts that element's sites, in the structure's order."], "caution": "Some of these results are doubtful; see the notes after them.", "structure": {"cell": {"a": 3.413, "c": 8.35}, "sites": [["Bi", "1a", 0, 0, 0], ["Ti", "1b", "1/3", "2/3", 0.4974], ["S", "1a", 0, 0, 0.3247], ["S", "1c", "2/3", "1/3", 0.6686]], "relaxed_in": "r²SCAN+rVV10", "before_relaxation": {"source": "a calculated one from the Alexandria database", "space_group": "P3m1", "cell": {"a": 3.428, "c": 8.442}, "sites": [["Bi", "1a", 0, 0, 0], ["Ti", "1b", "1/3", "2/3", 0.4987], ["S", "1a", 0, 0, 0.3269], ["S", "1c", "2/3", "1/3", 0.6698]]}}, "values": {"formation_energy_eV_per_atom": -1.09, "energy_above_hull_meV_per_atom": 48, "cohesive_energy_eV_per_atom": 4.49, "band_gap_eV": 0.0, "states_at_fermi_level_per_eV_per_atom": 0.63, "unenhanced_sommerfeld_coefficient_mJ_per_K2_per_mol_of_atoms": 1.49, "density_g_per_cm3": 6.33, "volume_Å3_per_atom": 21.06, "magnetic_order": "none", "formation_energy_with_spin_orbit_eV_per_atom": -1.101, "band_gap_with_spin_orbit_eV": 0.0, "states_at_fermi_level_with_spin_orbit_per_eV_per_atom": 0.57, "dimensions_of_bonding": 2, "is_polar": true, "nearest_neighbours_Å": {"Ti–S": 2.43, "Bi–S": 2.71}, "neighbours": {"Bi": "4 S (1 at 2.71 and 3 at 3.40 Å) and 6 Bi at 3.41 Å", "Ti": "6 S (3 at 2.43 and 3 at 2.44 Å) and 6 Ti at 3.41 Å [TiS₆ octahedron]", "S1": "3 Ti at 2.44 Å and 1 Bi at 2.71 Å", "S2": "3 Ti at 2.43 Å and 3 Bi at 3.40 Å"}, "lowest_mixture_of_other_formulas": [{"formula": "Ti7S12", "space_group": "P-1", "share_of_atoms": 0.679, "formation_energy_eV_per_atom": -1.599, "structure_is_from": "the Materials Project"}, {"formula": "Bi", "share_of_atoms": 0.202}, {"formula": "Bi2S3", "space_group": "Pnma", "share_of_atoms": 0.119, "formation_energy_eV_per_atom": -0.454, "structure_is_from": "the Materials Project"}], "energy_above_that_mixture_meV_per_atom": 48}, "notes_on_the_results": {"notes": ["Through its 4 S, Bi shares edges with 3 Ti, and corners with 6 Bi (Bi–S–Bi 60°) and 6 Ti. Through its 6 S, Ti shares edges with 3 Bi and 6 Ti, and corners with 6 Bi.", "The strongest bonds, judged by their lengths, form layers, and the shortest contact between those is Bi–S at 3.40 Å. The longer bonds between the layers would make it count as three-dimensional if all were about 0.1 Å shorter, so calling it layered says little about how firmly the layers hold.", "The formation energy is relative to rhombohedral Bi, ω-Ti (lower in r²SCAN+rVV10 than its usual form) and orthorhombic S₈.", "Another structure of this formula, one from Alexandria in space group R-3m, lies 25 meV per atom below the crystal. That structure has a formation energy of −1.115 eV per atom and 21.6 Å³ per atom, and is listed with 4 atoms in its primitive cell. On its own mesh of k-points, that structure's gap is zero in r²SCAN+rVV10.", "No lower state came from starting with parallel or opposed spins."]}, "run_times": {"relaxation_and_ground_state": ["The learned potential PET-MAD, first guess at the structure, which DFT may not use (4 atoms): 11 s on 4 vCPUs (AMD EPYC).", "Our DFT code, r²SCAN+rVV10 single point, 7 runs: from 11 s (4 atoms, 144 k-points, spin-polarised) to 33 s (8 atoms, 288 k-points, spin-polarised, light settings) on 4 vCPUs (Intel Xeon), summing to 2.2 min.", "Our DFT code, r²SCAN+rVV10 single point, 2 runs (8 atoms, spin-polarised, light settings): 6 s (288 k-points) and 16 s (250 k-points) on 16 vCPUs.", "Our DFT code, r²SCAN+rVV10 relaxation (4 atoms, 605 k-points, 6 steps): 31 s on 4 vCPUs (Intel Xeon).", "Our DFT code, r²SCAN+rVV10 relaxation (4 atoms, 2,888 k-points, 5 steps): 11 s on 16 vCPUs (AMD EPYC).", "Our DFT code, r²SCAN+rVV10 single point with band energies (4 atoms, 576 k-points, bands at 316 k-points): 43 s on 4 vCPUs (Intel Xeon).", "Our DFT code, r²SCAN+rVV10 single point with density of states (4 atoms, 2,023 k-points): 11 s on 16 vCPUs (Intel Xeon).", "Our DFT code, r²SCAN+rVV10+SOC single point with density of states (4 atoms, 2,023 k-points): 27 s on 16 vCPUs (Intel Xeon).", "Together these used 33 vCPU-minutes."]}}